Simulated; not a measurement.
{"formula": "EuPdTl2", "space_group": "Cmcm", "property": "relaxed structure and formation energy", "method": {"name": "r²SCAN", "program": "our DFT code", "known_error": "On alloys and other crystals with few anions or none in our tests, it missed measured formation enthalpies by 0.05 eV per atom and volumes by 1.5% on average. Its competing phases and elements may have used one too. Put on one zero, their energies agreed within 0.13 meV per atom in nine of ten, but about one magnetic run in fifty ended in another state."}, "notes": ["A learned potential took the relaxation's first steps, and DFT finished it. No distortion of lower symmetry was looked for, except any that an order of spins or orbitals brings, so the crystal may be unstable against one.", "The values with spin–orbit coupling rest on a further run, with no atom moved and the spins started along c. All the others leave it out. In our tests on six compounds, our DFT code and VASP differed by 0.01 eV per atom on average in the coupling's effect on the formation energy.", "The hull is built from a list of measured and predicted phases of these elements, in the same method. Most of those were relaxed by a learned potential and then loosely by DFT, which in a few left the potential's cell as it was.", "In our tests the cohesive energies of 22 transition metals missed by 0.4 eV per atom on average, and a compound carries its elements' errors in proportion.", "Without spin–orbit coupling, which lowers free atoms of Tl, Pb, Bi and Po, the cohesive energy is too high.", "The states at the Fermi level are averaged over about 0.1 eV.", "Our list of phases has no other structure of this formula, so none was compared.", "r²SCAN puts Eu's filled 4f levels too high, which narrows the gap of a compound of divalent Eu or closes it, and its volume can be 5% too small.", "r²SCAN can choose the wrong magnetic order in a metal."], "caution": "Some of these results are doubtful; see the notes after them.", "values": {"formation_energy_eV_per_atom": -0.496, "energy_above_hull_meV_per_atom": 0, "cohesive_energy_eV_per_atom": 3.11, "band_gap_eV": 0.0, "states_at_fermi_level_per_eV_per_atom": 0.62, "unenhanced_sommerfeld_coefficient_mJ_per_K2_per_mol_of_atoms": 1.47, "density_g_per_cm3": 11.11, "volume_Å3_per_atom": 24.92, "magnetic_order": "ferromagnetic", "kind_of_order_is_decided_in_this_method": false, "net_moment_μB_per_formula_unit": 7.12, "formation_energy_with_spin_orbit_eV_per_atom": -0.528, "band_gap_with_spin_orbit_eV": 0.0, "states_at_fermi_level_with_spin_orbit_per_eV_per_atom": 0.74, "dimensions_of_bonding": 3, "is_polar": false, "nearest_neighbours_Å": {"Pd–Tl": 2.88, "Eu–Pd": 3.1}, "neighbours": {"Eu": "3 Pd (1 at 3.10 and 2 at 3.25 Å) and 10 Tl (4 at 3.42, 2 at 3.55 and 4 at 3.61 Å)", "Pd": "6 Tl at 2.88 Å and 3 Eu (1 at 3.10 and 2 at 3.25 Å)", "Tl": "3 Pd at 2.88 Å, 4 Tl (1 at 3.24, 1 at 3.27 and 2 at 3.32 Å) and 5 Eu (2 at 3.42, 1 at 3.55 and 2 at 3.61 Å)"}, "lowest_mixture_of_other_formulas": [{"formula": "EuPdTl", "space_group": "P-62m", "share_of_atoms": 0.417, "formation_energy_eV_per_atom": -0.641, "structure_is_by_analogy": true}, {"formula": "Eu2PdTl8", "space_group": "P4/mmm", "share_of_atoms": 0.306, "formation_energy_eV_per_atom": -0.31, "structure_is_by_analogy": true}, {"formula": "Eu2Pd3Tl5", "space_group": "Cmc2_1", "share_of_atoms": 0.278, "formation_energy_eV_per_atom": -0.449, "structure_is_by_analogy": true}], "energy_above_that_mixture_meV_per_atom": -9}, "measured": ["Measured at an unlisted temperature: a = 4.474 Å, b = 10.795 Å and c = 8.132 Å (Zeitschrift für Naturforschung B 61, 159, 2006; COD 7221480). The relaxed volume is 1.5% larger. In the measured cell, the relaxed fractional coordinates put every atom within 0.02 Å of its measured place.", "Measured: volume 24.55 Å³/atom (diffraction)."], "structure": {"cell": {"a": 4.473, "b": 10.915, "c": 8.168}, "sites": [["Eu", "4c", 0, 0.0676, 0.25], ["Pd", "4c", 0, 0.7834, 0.25], ["Tl", "8f", 0, 0.3562, 0.0497]], "relaxed_in": "r²SCAN", "before_relaxation": {"source": "a measured one from the Crystallography Open Database", "space_group": "Cmcm", "cell": {"a": 4.474, "b": 10.795, "c": 8.132}, "sites": [["Eu", "4c", 0, 0.067, 0.25], ["Pd", "4c", 0, 0.7831, 0.25], ["Tl", "8f", 0, 0.356, 0.0512]]}}, "notes_on_the_results": {"notes": ["The formation energy is relative to distorted bcc Eu (antiferromagnetic in r²SCAN), fcc Pd (ferromagnetic in r²SCAN, unlike the real metal; the moments lower it by about 10 meV per atom) and hcp Tl.", "The relaxed crystal is itself among the listed phases, one from the Materials Project, and the Materials Project or the COD lists a sample in its space group.", "The magnetic order is undecided, since the lowest states are too close to rank with confidence."]}, "run_times": {"relaxation_and_ground_state": ["Our DFT code, r²SCAN single point, 6 runs (8 atoms, spin-polarised): from 16 s (72 k-points) to 31 s (240 k-points, light settings) on 4 vCPUs (AMD EPYC), summing to 2.4 min.", "Our DFT code, r²SCAN single point, 10 runs (spin-polarised): from 14 s (16 atoms, 120 k-points, light settings) to 33 s (16 atoms, 288 k-points) on 16 vCPUs (AMD EPYC), summing to 3.4 min.", "Our DFT code, r²SCAN relaxation, 3 runs (8 atoms, spin-polarised): from 23 s (480 k-points, 5 steps) to 27 s (576 k-points, 5 steps) on 16 vCPUs (AMD EPYC), summing to 74 s.", "Our DFT code, r²SCAN single point with band energies (8 atoms, 576 k-points, bands at 193 k-points, spin-polarised): 32 s on 16 vCPUs (AMD EPYC).", "Our DFT code, r²SCAN single point with density of states (8 atoms, 108 k-points, 864-point k-mesh for the density of states, spin-polarised): 14 s on 16 vCPUs (AMD EPYC).", "Our DFT code, r²SCAN+SOC single point with density of states (8 atoms, 108 k-points, 864-point k-mesh for the density of states): 2.7 min on 16 vCPUs (AMD EPYC).", "Together these used 2.3 vCPU-hours."]}}